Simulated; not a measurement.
{"formula": "YHfAl", "space_group": "P4/nmm", "property": "magnetic ground state among collinear orders", "method": {"name": "r²SCAN", "program": "dft", "known_error": "On metals with no moment on V to Ni or in an f shell in our tests, it told rightly whether a magnet has a net moment or is an antiferromagnet in 4 of 7, gave moments to 7 of 18 that have no magnetic order, and made weak magnets' moments several times too large. Its competing phases and elements may have used any of our builds. Put on one zero, their energies agreed within 0.13 meV per atom in nine of ten, but about one magnetic run in fifty ended in another state."}, "notes": ["The values leave out spin–orbit coupling."], "structure": {"origin_choice": 2, "cell": {"a": 4.3, "c": 7.975}, "sites": [["Y", "2c", 0.25, 0.25, 0.342], ["Hf", "2a", 0.75, 0.25, 0], ["Al", "2c", 0.25, 0.25, 0.7502]], "relaxed_in": "r²SCAN", "starting_structure": "a calculated one from the Alexandria database"}, "values": {"magnetic_order": "none", "kind_of_order_is_decided_in_this_method": true, "net_moment_μB_per_formula_unit": 0.0}, "ground_state": {"method": "r²SCAN", "program": "dft", "energy_above_hull_meV_per_atom": 75}, "notes_on_the_results": {"notes": ["No lower state came from starting with parallel or opposed spins."]}}